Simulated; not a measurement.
{"formula": "MgCoCl4", "space_group": "P2/m", "property": "effective masses", "method": {"name": "r²SCAN+U+rVV10 without spin–orbit coupling or phonons, as the bare bands' conductivity masses, averaged over each edge's carriers at 300 K", "program": "The DFT code and BoltzTraP2 26.3.1"}, "notes": ["The layers lie in the ab plane.", "A carrier's mass is the harmonic mean over directions.", "The distance to the next band is the least at one k-point, among the states within 0.1 eV of the edge.", "The moments are held in their order, which a real crystal may have lost at 300 K. Another order, even of nearly the same energy, can halve or double a heavy mass.", "Values are capped at 50 mₑ. A heavier mass is only rough, and the interpolation's noise can make it far too light.", "These masses can depend strongly on the U, and with the same U two codes differed by a quarter in one of our tests. Real carriers in such a crystal may hop as small polarons, which are left out.", "The remaining notes are on the crystal's structure and ground state.", "In our tests on five chlorides and bromides, the gap in r²SCAN with a U was up to 1.5 eV too narrow.", "r²SCAN+U+rVV10 can choose the wrong magnetic order, or give one to a crystal that really has none."], "caution": "Some of these results are doubtful; see the notes after them.", "values": {"electron_mass_mₑ": 42, "electron_masses_by_direction_mₑ": {"along b": 16, "along c": "over 50", "along a": "over 50"}, "electron_mass_within_layers_mₑ": 33, "electron_density_of_states_mass_mₑ": 19, "effective_density_of_conduction_states_at_300_K_per_cm3": 2.1e+21, "distance_to_the_next_conduction_band_of_its_spin_eV": 0.61, "hole_mass_mₑ": 1.8, "hole_masses_by_direction_mₑ": {"along b": 0.65, "along c": 9.8, "along a": "over 50"}, "hole_mass_within_layers_mₑ": 1.3, "hole_density_of_states_mass_mₑ": 3.4, "effective_density_of_valence_states_at_300_K_per_cm3": 1.6e+20, "distance_to_the_next_valence_band_of_its_spin_eV": 0.1}, "structure": {"cell": {"a": 6.207, "b": 3.588, "c": 5.776, "beta": 89.94}, "sites": [["Mg", "1a", 0, 0, 0], ["Co", "1e", 0.5, 0.5, 0], ["Cl", "2m", 0.3373, 0, 0.232], ["Cl", "2n", 0.1702, 0.5, 0.764]], "relaxed_in": "r²SCAN+U+rVV10 (U = 2.3 eV on Co)", "starting_structure": "a calculated one from the Alexandria database"}, "ground_state": {"method": "r²SCAN+U+rVV10", "program": "dft", "energy_above_hull_meV_per_atom": 3, "magnetic_order": "antiferromagnetic"}, "notes_on_the_results": {"notes": ["Electrons: 16.5 mₑ along b, 96 along c and 4800 along a, with a harmonic mean of 42.2. Within the layers the mass runs from 16.5 mₑ along b to 4800 along a, with a harmonic mean of 32.9, or 24.8 with the heavier counted as 50. Their density-of-states mass, with all bands and valleys, is 19.4 mₑ. At the edge's own wavevector, the next band of its spin lies 0.68 eV higher. Among the states within 0.1 eV of the edge, that vertical distance falls to about 0.61 eV.", "Holes: 0.65 mₑ along b, 9.83 along c and 100 along a, with a harmonic mean of 1.82. Within the layers the mass runs from 0.65 mₑ along b to 100 along a, with a harmonic mean of 1.30, or 1.29 with the heavier counted as 50. Their density-of-states mass, with all bands and valleys, is 3.40 mₑ. At the edge's own wavevector, the next band of its spin lies 0.19 eV lower. Among the states within 0.1 eV of the edge, that vertical distance falls to about 0.10 eV.", "The magnetic cell is twice as large as the crystal's primitive cell. That folds the bands, so the next band can be the same one, brought from another wavevector."], "on_the_method": {"known_error": "We have no test on magnets or on bands as narrow as its electrons', whose masses depend strongly on the functional and the U, and whose real carriers often hop as small polarons."}}, "run_times": {"this_property": ["r²SCAN+U+rVV10 single point with band energies, 5 runs (12 atoms, 160 k-points, spin-polarised): from 20 s (bands at 257 k-points) to 30 s (bands at 320 k-points) on 16 vCPUs, summing to 1.9 min.", "BoltzTraP2, band interpolation and Boltzmann transport (12 atoms, 10 bands, 459 irreducible k-points): 6 s on 4 vCPUs (Intel Xeon).", "Together these used 31 vCPU-minutes."]}}